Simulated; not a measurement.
{"formula": "Mg2HfZr3N6", "space_group": "C2/m", "property": "relaxed structure and formation energy", "method": {"name": "r²SCAN", "program": "dft", "known_error": "On compounds other than oxides and halides in our tests, it missed measured formation enthalpies by 0.06 eV per atom and volumes by 1.6% on average. Its competing phases and elements may have used any of our builds. Put on one zero, their energies agreed within 0.13 meV per atom in nine of ten, but about one magnetic run in fifty ended in another state."}, "notes": ["A learned potential took the relaxation's first steps, and DFT finished it. No distortion of lower symmetry was looked for, except any that an order of spins or orbitals brings, so the crystal may be unstable against one.", "The values with spin–orbit coupling rest on a further run, with no atom moved. All the others leave it out.", "The hull is built from a list of measured and predicted phases of these elements, in the same method. Most of those were relaxed by a learned potential and then loosely by DFT, which in a few left the potential's cell as it was.", "In our tests the cohesive energies of 22 transition metals missed by 0.4 eV per atom on average, and a compound carries its elements' errors in proportion.", "The states at the Fermi level are averaged over about 0.1 eV.", "A label such as Zr1 counts that element's sites, in the structure's order.", "The formation energy is relative to hcp Mg, hcp Hf, ω-Zr (lower in r²SCAN than its usual form) and N₂ molecules.", "Our list of phases has no other structure of this formula, so none was compared."], "structure": {"cell": {"a": 5.532, "b": 9.58, "c": 5.525, "beta": 109.4}, "sites": [["Mg", "4g", 0, 0.3338, 0], ["Hf", "2a", 0, 0, 0], ["Zr", "2d", 0, 0.5, 0.5], ["Zr", "4h", 0, 0.1698, 0.5], ["N", "4i", 0.2453, 0, 0.7492], ["N", "8j", 0.2473, 0.1647, 0.248]], "relaxed_in": "r²SCAN", "before_relaxation": {"source": "a calculated one from the Alexandria database", "space_group": "C2/m", "cell": {"a": 5.56, "b": 9.638, "c": 5.561, "beta": 109.37}, "sites": [["Mg", "4g", 0, 0.3338, 0], ["Hf", "2a", 0, 0, 0], ["Zr", "2d", 0, 0.5, 0.5], ["Zr", "4h", 0, 0.1694, 0.5], ["N", "4i", 0.2454, 0, 0.7512], ["N", "8j", 0.2467, 0.1645, 0.2464]]}}, "values": {"formation_energy_eV_per_atom": -1.723, "energy_above_hull_meV_per_atom": 46, "cohesive_energy_eV_per_atom": 6.36, "band_gap_eV": 0.0, "states_at_fermi_level_per_eV_per_atom": 0.23, "unenhanced_sommerfeld_coefficient_mJ_per_K2_per_mol_of_atoms": 0.53, "density_g_per_cm3": 7.03, "volume_Å3_per_atom": 11.51, "magnetic_order": "none", "formation_energy_with_spin_orbit_eV_per_atom": -1.722, "band_gap_with_spin_orbit_eV": 0.0, "states_at_fermi_level_with_spin_orbit_per_eV_per_atom": 0.23, "dimensions_of_bonding": 3, "is_polar": false, "nearest_neighbours_Å": {"Hf–N": 2.23, "Zr–N": 2.25, "Mg–N": 2.26}, "neighbours": {"Mg": "6 N (4 at 2.26 and 2 at 2.27 Å) [MgN₆ octahedron]", "Hf": "6 N (4 at 2.23 and 2 at 2.24 Å), 6 Mg (4 at 3.19 and 2 at 3.20 Å) and 6 Zr (2 at 3.19 and 4 at 3.21 Å) [HfN₆ octahedron]", "Zr1": "6 N (4 at 2.26 and 2 at 2.27 Å), 6 Zr (2 at 3.16 and 4 at 3.21 Å), 4 Mg at 3.19 Å and 2 Hf at 3.19 Å [ZrN₆ octahedron]", "Zr2": "6 N (2 at 2.25, 2 at 2.26 and 2 at 2.27 Å), 6 Zr (3 at 3.16, 2 at 3.21 and 1 at 3.25 Å), 4 Mg (2 at 3.18 and 2 at 3.20 Å) and 2 Hf at 3.21 Å [ZrN₆ octahedron]", "N1": "1 Hf at 2.24 Å, 3 Zr at 2.27 Å and 2 Mg at 2.27 Å", "N2": "1 Hf at 2.23 Å, 3 Zr (1 at 2.25 and 2 at 2.26 Å) and 2 Mg at 2.26 Å"}, "shortest_distances_of_other_pairs_Å": {"Mg–Mg": 3.18}, "lowest_mixture_of_other_formulas": [{"formula": "MgZr3N4", "space_group": "Pm-3m", "share_of_atoms": 0.667, "formation_energy_eV_per_atom": -1.813, "structure_is_from": "our own calculations"}, {"formula": "MgHfN2", "space_group": "I4_1/amd", "share_of_atoms": 0.333, "formation_energy_eV_per_atom": -1.68, "structure_is_by_analogy": true}], "energy_above_that_mixture_meV_per_atom": 46}, "notes_on_the_results": {"notes": ["Through its 6 N, Mg shares edges with 3 Mg, 3 Hf and 6 Zr, and corners with 6 Zr. Through its 6 N, Hf shares edges with 6 Mg and 6 Zr, and corners with 6 Zr. Through its 6 N, each Zr shares edges with 4 Mg, 2 Hf and 6 Zr, and corners with 4 Mg and 2 Hf.", "No lower state came from starting with parallel spins."]}, "run_times": {"relaxation_and_ground_state": ["The learned potential PET-MAD, first guess at the structure, which DFT may not use (12 atoms): 12 s on 4 vCPUs (AMD EPYC).", "r²SCAN single point, 2 runs (12 atoms): 15 s (4×4×4 k-mesh, spin-polarised) and 17 s (294 k-points, light settings) on 4 vCPUs (AMD EPYC).", "r²SCAN single point, 3 runs (12 atoms): from 9 s (294 k-points, spin-polarised, light settings) to 14 s (9×9×9 k-mesh) on 16 vCPUs (AMD EPYC), summing to 33 s.", "r²SCAN relaxation, 2 runs (12 atoms): 14 s (288 k-points, 6 steps) and 23 s (9×9×9 k-mesh, 4 steps) on 16 vCPUs (AMD EPYC).", "r²SCAN single point with band energies (12 atoms, 288 k-points, bands at 476 k-points): 18 s on 16 vCPUs (AMD EPYC).", "r²SCAN single point with density of states (12 atoms, 135 k-points, 1,080-point k-mesh for the density of states): 9 s on 16 vCPUs (AMD EPYC).", "r²SCAN+SOC single point with density of states (12 atoms, 135 k-points, 1,080-point k-mesh for the density of states): 37 s on 16 vCPUs (AMD EPYC).", "Together these used 39 vCPU-minutes."]}}